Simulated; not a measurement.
{"step": "NO* → N* + O*", "face": "Pt(111)", "about": "Part of a network of reactions for the thermal atomic layer deposition of Pt on itself. The slab was cut from the crystal at rev-vdW-DF2's lattice (a = 3.954 Å), and is 6.8 Å thick, with its lowest 50% of atoms held. In rev-vdW-DF2's tests of this slab with Cl, CO and an adatom, a finer k-mesh than the energies' moved an energy of adsorption by up to 0.02 eV (1.5%), a wider cell (where the site was the same) by 0.03 eV (1.7%), and more held layers by 0.04 eV (2.7%), where the percentages are of those energies' mean size.", "method": "Plane-wave PAW DFT in our DFT code. rev-vdW-DF2 made the structures and vibrations, from starts that learned potentials proposed, and r²SCAN+rVV10, optB88-vdW and RPBE are single points on those structures. optB88-vdW is close kin to rev-vdW-DF2, so their agreement shows little, and RPBE has no dispersion, so it binds large fragments too weakly. A star marks what is adsorbed. Each fragment is alone in its cell on a clean face, where a film that grows is crowded and rough. Energies are electronic, with no zero-point energy unless they say so. The slab is Pt76, with its lowest 38 atoms held, in a cell of 1.29 nm² by 22.5 Å, with a dipole correction. Its k-mesh is 2×2 shifted for structures and 3×3 shifted for energies, which are extrapolated from a Gaussian smearing of 0.2 eV. Each energy had a search for lower electronic states. rev-vdW-DF2's also tested for a magnet, and the other methods have spin only where it found one. Wavenumbers are with the slab held still, so by the reduced mass the stretch of a bond to one of its atoms is too low, by up to about half where that atom is much the lighter. Reactants and products are each at their lowest found, and apart, from runs that aren't among those timed here. Atoms count as bonded within 1.22 times the sum of their covalent radii plus 0.1 Å, and hollows of different stacking aren't told apart.", "search": "The learned potential PET-MAD began 18 scans and 40 guesses with the bonds half made, and refined the lowest, which it also tried at 24 other places. Another learned potential climbed from 32 copies of the lowest tops. DFT tried 4 of the lowest paths, and a lower one may exist. Moves between sites and conformers are taken to be faster than the step. One calculator jumped between all these structures, which is the likely cause of any warning on its trajectory's energy.", "known_errors": ["Against 15 barriers of small molecules on Ru, Rh, Ir and NiAl, derived from measurements (three are those of functionals that match molecular beams, one of them RPBE), the mean absolute error was 0.41 eV (46% of the mean size) in rev-vdW-DF2, 0.50 (55%) in r²SCAN+rVV10, 0.35 (39%) in optB88-vdW and 0.16 (18%) in RPBE. On average rev-vdW-DF2 put the 7 from the gas 0.56 eV (77%) too low, the 5 splittings on the surface 0.29 eV (31%) too low and the 3 recombinations 0.28 eV (22%) too high. In rev-vdW-DF2, 29 differences between them of over 0.2 eV (0.87 on average) were 58% off, and 86% had the right sign. So rev-vdW-DF2 missed our pass mark (0.2 eV and 25%, with differences under 50% off and 85% right in sign). RPBE met it. Trends between faces are barely tested. No measured case had a halogen, a precursor or a large ligand, or was on Mo or a silicide.", "A random 162 steps were searched again on PET-MAD alone, about three times as hard and from another seed. In rev-vdW-DF2 its top was over 0.1 eV lower (about 14% of a typical barrier) in 24, and that much higher in 11. Only 10 of the lower ones were converged saddles that lead to the products, and those were at most 0.5 eV lower.", "As a test of the program alone, VASP made r²SCAN+rVV10 single points on the same structures for 1099 steps of smaller fragments without spin. Its barriers differed from our DFT code's by a mean 0.004 eV (0.6% of their mean size), and by at most 0.03."], "outcome": "The top is a saddle that was converged on DFT's forces, with a negative curvature along its mode. DFT relaxations from its two sides gave the structures before and after it. Those could stop at 0.05 eV/Å, so either may be a shelf and no true minimum.", "top_above_the_reactants_eV": {"rev-vdW-DF2": 2.1, "r²SCAN+rVV10": 2.09, "optB88-vdW": 2.08, "RPBE": 2.31, "range": "0.23 eV, 11% of their mean size (0.02 eV without RPBE)"}, "reaction_energy_eV": {"rev-vdW-DF2": -0.07, "r²SCAN+rVV10": -0.35, "optB88-vdW": -0.05, "RPBE": 0.26, "range": "0.61 eV, 334% of their mean size (0.30 eV without RPBE)", "signs": "differ, but only by RPBE's"}, "rates": {"about": "By transition-state theory, at kT/h over the highest in free energy of the top and the two sides, with no tunnelling, diffusion or count of equivalent paths. Where two fragments meet, a constant is per site, and is to be multiplied by both coverages. The adsorbate's atoms vibrate harmonically on a rigid slab, with imaginary modes and those under 50 cm⁻¹ raised to that, which understates the entropy of what is loosely bound.", "°C": [200, 300, 400], "forward": {"rev-vdW-DF2_zero_point_change_to_the_top_eV": -0.05, "rev-vdW-DF2_prefactor_over_the_top_at_300_°C_per_s": "3.3e+12", "log10_rate_constant_per_s": {"rev-vdW-DF2": [-9.3, -5.5, -2.8], "r²SCAN+rVV10": [-9.2, -5.4, -2.7], "optB88-vdW": [-9.1, -5.3, -2.6], "RPBE": [-11.5, -7.3, -4.3], "range": [2.4, 2.0, 1.7], "range_without_RPBE": [0.2, 0.2, 0.2]}}, "backward": {"rev-vdW-DF2_zero_point_change_to_the_top_eV": -0.03, "rev-vdW-DF2_prefactor_over_the_top_at_300_°C_per_s": "1.1e+13", "log10_rate_constant_per_s": {"rev-vdW-DF2": [-9.8, -5.7, -2.9], "r²SCAN+rVV10": [-12.7, -8.1, -4.9], "optB88-vdW": [-9.3, -5.4, -2.6], "RPBE": [-8.5, -4.7, -2.0], "range": [4.2, 3.4, 2.9], "range_without_RPBE": [3.4, 2.7, 2.3]}}}, "in_rev-vdW-DF2": {"apart": {"NO*": "N to 3 Pt", "N*": "N to 3 Pt", "O*": "O to 3 Pt"}, "along_the_path": {"before": {"eV_against_the_top_on_the_structures_mesh": -2.13, "parting_N1–O2_Å": 1.21, "bonded": "N to 3 Pt"}, "top": {"eV_against_the_top_on_the_structures_mesh": 0.0, "parting_N1–O2_Å": 1.86, "bonded": "N to 2 Pt; O to 2 Pt"}, "after": {"eV_against_the_top_on_the_structures_mesh": -1.93, "parting_N1–O2_Å": 3.03, "bonded": "N to 3 Pt; O to 3 Pt"}}, "at_the_top": {"bonds_to_the_slab_Å": {"N1–Pt(s)": [1.88, 1.95], "O2–Pt(s)": [1.98, 2.12]}, "bader_charge_e": -0.9, "bader_charges_e": {"N1": -0.34, "O2": -0.56}, "work_function_eV": {"clean": 5.95, "with_it": 6.03}, "d_band_centre_of_the_bonded_atoms_when_clean_eV": -2.18, "largest_move_of_a_slab_atom_Å": 0.39, "wavenumbers_cm-1": "332i 231 333 446 487 575", "structure_Å": "N1 0.00 0.00 1.38; O2 0.06 1.86 1.42; Pt(s) 1.40 -0.76 0.25; Pt(s) -1.32 -0.12 0.04; Pt(s) -1.34 2.79 0.12; Pt(s) 1.43 1.99 0.01"}}, "run_times": ["a search for a fragment's poses with the learned potential PET-MAD (78 atoms): 211 s on 16 vCPUs (Intel Xeon).", "a search for a step's saddles with the learned potential PET-MAD (78 atoms): 1,342 s on 16 vCPUs (Intel Xeon).", "rev-vdW-DF2 search for a saddle and its ends in our DFT code, with the learned potential PET-MAD choosing the steps, 2 runs (78 atoms): 1,293 to 1,878 s each on 16 vCPUs (Intel Xeon).", "rev-vdW-DF2 relaxation of a slab in our DFT code (76 atoms): 85 s on 16 vCPUs (Intel Xeon).", "rev-vdW-DF2 single point on a slab in our DFT code, with a search for lower electronic states, 3 runs (76 to 78 atoms): 46 to 567 s each on 16 vCPUs (AMD EPYC, Intel Xeon).", "r²SCAN+rVV10 single point on a slab in our DFT code, with a search for lower electronic states, 2 runs (76 to 78 atoms): 208 to 510 s each on 16 vCPUs (AMD EPYC, Intel Xeon).", "optB88-vdW single point on a slab in our DFT code, with a search for lower electronic states, 2 runs (76 to 78 atoms): 71 to 88 s each on 16 vCPUs (AMD EPYC).", "RPBE single point on a slab in our DFT code, with a search for lower electronic states, 2 runs (76 to 78 atoms): 78 to 99 s each on 16 vCPUs (AMD EPYC, Intel Xeon).", "searches for saddles and their ends with a learned potential, and not DFT (78 atoms): 18 s on one shared H100.", "rev-vdW-DF2 force constants of an adsorbate by finite differences in our DFT code (78 atoms): 369 s on 16 vCPUs (AMD EPYC)."]}